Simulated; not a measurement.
{"film": "amorphous In–Zn oxide (In:Zn = 1:5)", "defect": "one added H", "method": "Plane-wave PAW DFT in VASP 6.6.1, with the potentials In_d, Ga_d_GW, Zn, O and H, at 450 eV, in a periodic amorphous cell of about 72 metal atoms, made self-consistent at the one k-point (¼, ¼, ¼). Each run begins with a rough one in PBEsol, which in a charged cell gives a BRMIX warning, as it starts from neutral atoms. Every run is a single point at a structure that r²SCAN relaxed in our DFT code, in a cell that a learned potential had quenched. A defect's structure is a minimum from a search about one site. It needn't be the lowest there, nor its charge the stable one. The cell has one defect for about 100 O, and a uniform background cancels any charge. Its O are matched to the perfect film's by the least movement, which also names any vacant site, and a distance from the defect is from the nearest of that site and its H. r²SCAN and LAK are meta-GGAs, and HSE06 is a screened hybrid. A shift is a core electron's binding energy, as XPS sees it, less its element's mean in the perfect cell. An initial-state shift has no hole, and is that of the depth of r²SCAN's 1s level, for the metals too. A shift with the hole comes from the cost in total energy of taking an electron from one atom's O 1s, In 3d, Ga 2p or Zn 2p shell and out of the cell, while the valence electrons relax, without spin, and the atoms and the other core electrons are held. That cost less the 1s level's depth is set against its mean over eight O, or two atoms of that metal, drawn at random from the perfect cell, and the difference is added to the initial-state shift. A defect's cell is aligned with the perfect one on the levels of the half of the atoms that lie furthest from the defect. The atoms described are any hydroxyl's O, the nearest metal to any H on metal and, where electrons are trapped, the nearby metal or pair of metals whose spheres gain most s electrons in r²SCAN. Beside an H, those must also match the metals that hold the electrons in our DFT code. If that leaves no O or no metal, the most changed one is added, which is that within 4 Å whose 1s level the defect moves most, up or down. In, Ga and Zn count as bonded to O within 2.65, 2.35 and 2.5 Å, and to H within 2.45, 2.2 and 2.25, and H to O within 1.3.", "film's_making": "The film is modelled by 6 cubic, periodic and stoichiometric cells of 150 atoms, with no surface and no hydrogen of their own. A learned potential cooled each from a melt, at 30 K/ps from 1,900 to 700 K, at no pressure. Most compositions were cooled more slowly, but those like this one then tend to crystallise. 2 more of this film's cells were dropped for beginning to crystallise. r²SCAN relaxed the cells to zero pressure, though a cube keeps a shear stress of about 1 GPa, and aged them: it put a vacancy (neutral, and +2) or a proton at each O, or a hydride beside each metal atom, relaxed, undid that and relaxed again, and kept any form that was over 0.04 eV lower with no O–O or metal–metal bond. A wider search can still find lower ones. A sputtered or ALD film isn't made so, and its structure may differ.", "known_errors": "An initial-state shift can have the wrong sign beside a defect: in our first 450 or so defects, r²SCAN's hole added 0.4 to 1.0 eV at a hydroxyl, and took 0.3 to 1.0 eV from a metal with trapped electrons, 0.2 ± 0.1 from a hydride's metal and 0.1 ± 0.2 from an O beside a vacancy. Beside a charged defect that was alone, with no free carriers, the shifts would be roughly 0.2 eV higher for each positive charge and lower for each negative one, which can be 100% of them, and that isn't added. The few drawn atoms leave the zero of the shifts with a hole unsure by about 0.04 eV, or 8% of a shift of 0.5 eV. In five defects' cells, a cutoff of 600 eV or four k-points moved r²SCAN's shifts by at most 0.01 eV, or 2% of their mean size. Between gases, such shifts were within about 5% of those of PySCF with all electrons, though each metal had only two or three gases. No larger cell was tried, and no second code has repeated a film.", "lab_check": "Against hydroxyls' measured O 1s shifts in eight crystalline hydroxides and oxyhydroxides, r²SCAN's were 14% (0.16 eV) off on average, mostly too small, which passes our bar of 25%. LAK's and HSE06's were 12% off. In amorphous InGaZnO₄, ZnGa₂O₄ and ZnAl₂O₄, seven separations of O 1s from a metal's line, less the same in that metal's own oxide, were 92% (0.23 eV) off in r²SCAN, which misses that bar, though the sources themselves scatter by 0.1 to 0.3 eV. The shifts of metal–metal bonds in GaSe and InSe had the right sign and were 33% too small, but are too few for a test. No shift at a vacancy or a hydride was checked.", "series": "XPS shifts: added H atoms in amorphous In–Zn oxide (In:Zn = 1:5)", "cell": {"name": "cell 3, site 145", "atoms_with_no_defect": "In12 Zn60 O78", "side_Å": 12.24, "film's_density_g/cm³": 5.92}, "charge": "−1", "hydrogen_is": "a hydroxyl", "atoms_within_4_Å_of_the_defect_or_described_below,_by_their_numbers_in_this_cell,_xyz_in_Å": "H 150: 0.00 0.00 0.00; O 84: -0.87 -0.17 -0.41; O 104: 1.25 0.59 1.54; Zn 34: -0.42 0.10 2.36; Zn 19: 2.03 -0.34 -1.25; Zn 68: -2.09 1.45 -0.12; Zn 66: 1.14 2.22 0.54; Zn 64: -1.62 -1.97 0.34; O 92: 1.76 -1.91 -0.10; Zn 69: -0.93 -0.09 -2.47; O 144: 1.85 1.53 -1.14; O 133: -0.77 -1.93 2.11; O 86: 0.70 -1.18 -2.67; O 111: -2.12 1.08 1.89; Zn 40: 0.51 -2.73 -1.42; Zn 12: 1.27 -2.36 1.73; O 147: -0.65 1.70 -3.05; O 145: -1.50 3.28 -0.47; O 83: -3.45 -1.34 0.46; O 148: -1.32 -3.40 -0.93; O 141: -2.45 -1.29 -2.65; Zn 61: 1.37 1.95 -3.03; Zn 53: -0.43 4.01 1.06", "about_this_form": ["In r²SCAN this form's highest filled level lies over the conduction edge or within 0.3 eV of it, so in a larger cell the band may take its electrons.", "Its H is bonded as at charge +1, and metals nearby trap the two further electrons. Except in Ga-rich films with no In, such forms nearly always lie over their site's form at +1 in HSE06, even with the Fermi level at the conduction edge.", "The film doesn't go back once this defect is undone, so its changes include a lasting rearrangement."], "atoms": [{"line": "O 1s of atom 84", "is": "a hydroxyl's O", "neighbours_(and_how_many_O_each_metal_has)": "Zn at 2.04 Å (4 O), Zn at 2.06 Å (4 O), Zn at 2.09 Å (4 O); H at 0.977 Å", "from_the_defect_Å": 0.98, "in_the_perfect_film": "Zn at 1.97 Å (4 O), Zn at 1.99 Å (4 O), Zn at 2.01 Å (4 O), Zn at 2.03 Å (4 O)", "moved_from_there_Å": 0.07, "initial-state_shift_in_r²SCAN_eV": 1.11, "of_which_the_change_from_the_perfect_film_eV": 1.41, "shift_with_the_hole_eV": {"r²SCAN": 1.8, "LAK": 1.97, "HSE06": 1.84}}, {"line": "Zn 2p of atom 66", "is": "a metal with a share of the trapped electrons", "neighbours": "O at 1.92, 1.95 and 2.29 Å; nearest metal Zn at 2.43 Å", "from_the_defect_Å": 2.55, "in_the_perfect_film": "O at 1.91, 1.93, 2.03 and 2.04 Å; nearest metal Zn at 2.70 Å", "moved_from_there_Å": 1.23, "s_electrons_gained_in_r²SCAN": 0.1, "initial-state_shift_in_r²SCAN_eV": 0.74, "of_which_the_change_from_the_perfect_film_eV": 0.86, "shift_with_the_hole_eV": {"r²SCAN": -0.01, "LAK": -0.09, "HSE06": -0.1}}, {"line": "Zn 2p of atom 53", "is": "a metal with a share of the trapped electrons", "neighbours": "O at 1.93, 2.00 and 2.05 Å; nearest metal Zn at 2.43 Å", "from_the_defect_Å": 4.16, "in_the_perfect_film": "O at 1.91, 2.02, 2.05 and 2.08 Å; nearest metal Zn at 2.70 Å", "moved_from_there_Å": 0.56, "s_electrons_gained_in_r²SCAN": 0.09, "initial-state_shift_in_r²SCAN_eV": 0.48, "of_which_the_change_from_the_perfect_film_eV": 0.33, "shift_with_the_hole_eV": {"r²SCAN": -0.21, "LAK": -0.28, "HSE06": -0.28}}], "other_atoms_within_4_Å": {"columns": "the atom (and its neighbours), its distance from the defect in Å, its initial-state shift in r²SCAN, and the change in that from the perfect film, in eV", "rows": ["O 104 (Zn3, was Zn4) 2.07 -0.51 0.11", "Zn 34 (4 O) 2.40 -0.12 0.04", "Zn 19 (4 O) 2.41 0.07 0.18", "Zn 68 (4 O) 2.54 0.26 0.12", "Zn 64 (4 O) 2.57 0.33 0.28", "O 92 (Zn4) 2.60 0.12 0.19", "Zn 69 (4 O) 2.64 0.04 0.35", "O 144 (Zn4) 2.66 -0.07 0.00", "O 133 (Zn4) 2.96 0.40 0.16", "O 86 (InZn3) 3.01 0.34 0.08", "O 111 (InZn3) 3.04 0.51 0.04", "Zn 40 (4 O) 3.12 0.27 0.09", "Zn 12 (4 O, was 5 O) 3.19 0.11 0.14", "O 147 (InZn3) 3.55 0.03 -0.06", "O 145 (InZn3) 3.63 -0.08 -0.39", "O 83 (In2Zn2) 3.73 0.16 0.15", "O 148 (InZn3) 3.76 0.62 0.07", "O 141 (Zn4) 3.83 0.12 0.09", "Zn 61 (4 O) 3.86 -0.34 -0.11"]}, "initial-state_shifts_in_r²SCAN_of_the_cell's_77_O_other_than_a_hydroxyl's": {"mean_change_from_the_perfect_film_of_the_11_within_4_Å_eV": 0.04, "greatest_eV": {"here": 0.69, "at_the_same_sites_in_the_perfect_film": 0.75}, "number_over_+0.8_eV": {"here": 0, "at_the_same_sites_in_the_perfect_film": 0}}, "rough_addition_to_the_shifts_beside_the_defect_if_it_were_alone,_with_no_background_or_free_carriers,_as_a_point_charge_in_the_film's_calculated_static_permittivity_eV": -0.23, "mean_seconds_for_one_hole_on_16_vCPUs,_with_the_last_two_starting_from_r²SCAN's_orbitals": {"the start in PBEsol": 124, "r²SCAN": 215, "LAK": 279, "HSE06": 1644}, "run_times": ["r²SCAN ground state, with core levels and field gradients, in VASP, 2 runs (150 to 151 atoms): 383 to 508 s each on 16 vCPUs (AMD EPYC).", "single points with a core hole in r²SCAN, then LAK, then HSE06, in VASP, 3 runs (151 atoms): 2,127 to 2,496 s each on 16 vCPUs (AMD EPYC).", "LAK ground state, with core levels and field gradients, in VASP (151 atoms): 392 s on 16 vCPUs (AMD EPYC).", "HSE06 ground state, with core levels and field gradients, in VASP (151 atoms): 2,049 s on 16 vCPUs (AMD EPYC)."]}